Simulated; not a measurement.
{"formula": "ErRhGa", "space_group": "Pnma", "property": "Bader charges", "method": {"name": "r²SCAN, with Bader's analysis of the density", "program": "our DFT code", "known_error": "In our tests on ten compounds of lanthanides with 4f in the core, our DFT code's charge on the lanthanide was 0.03 to 0.08 e higher than VASP's, and no other element's differed by more."}, "notes": ["A Bader charge is not an oxidation state: in a salt it's usually smaller, and in an alloy it also counts how the atoms share the space.", "Our own script averages the atoms' charges, and gives any maximum of the density on a bond between two like atoms of a non-metal or metalloid to those atoms.", "Electrons between the atoms, as in an electride, count as an atom's unless the density has a maximum there.", "The remaining notes are on the crystal's structure and ground state.", "Er is calculated as trivalent, with its 4f electrons held in the core, so their moment and levels are left out. Its PAW file is pslibrary's, regenerated with an added f projector that was set by agreement with VASP."], "caution": "The crystal's structure or ground state is in some doubt; see the notes after the results.", "structure": {"cell": {"a": 6.708, "b": 4.243, "c": 7.716}, "sites": [["Er", "4c", 0.0294, 0.25, 0.186], ["Rh", "4c", 0.2658, 0.25, 0.8853], ["Ga", "4c", 0.1506, 0.25, 0.5661]], "relaxed_in": "r²SCAN", "starting_structure": "a calculated one from the Materials Project"}, "values": {"mean_charges_e": {"Er": 1.56, "Rh": -1.48, "Ga": -0.08}, "mean_basin_volumes_Å3": {"Er": 15.4, "Rh": 23.0, "Ga": 16.5}}, "ground_state": {"method": "r²SCAN", "program": "our DFT code", "energy_above_hull_meV_per_atom": 0, "magnetic_order_without_4f_moments": "none"}, "notes_on_the_results": {"notes": ["The remaining notes are on the crystal's structure and ground state.", "Learned potentials relaxed some other structures of this formula and put them higher, and DFT didn't calculate them, so one may still be lower."]}, "run_times": {"this_property": ["Our DFT code, r²SCAN single point with Bader charges (12 atoms, 420 k-points): 20 s on 16 vCPUs (AMD EPYC)."]}}